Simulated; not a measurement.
{"formula": "Ta3NiC", "space_group": "Cmcm", "property": "plasma frequency and Fermi velocity", "method": {"name": "r²SCAN", "program": "The DFT code and BoltzTraP2 26.3.1", "known_error": "In our tests on 28 metals, its plasma frequencies missed the measured ones by 13% in the median and were mostly too high, most of all in the magnets Fe and FeSn, at 1.7 and 2.6 times the measured."}, "notes": ["BoltzTraP2 interpolated the bands from 684 irreducible k-points. The sums over the Fermi surface are at 300 K, without spin–orbit coupling. The plasma frequency is Drude's, unscreened. All electrons are taken to have one mean free path λ, which isn't calculated. Correlations that make electrons heavier are left out."], "values": {"plasma_frequency_eV": 3.49, "rms_fermi_velocity_1e5_m_per_s": 3.02, "resistivity_times_mean_free_path_1e-16_ohm_m2": 13.5, "lowest_plasma_frequency_eV": 2.69, "highest_plasma_frequency_eV": 4.6, "resistivity_times_mean_free_path_along_best_axis_1e-16_ohm_m2": 8.05, "resistivity_times_mean_free_path_along_worst_axis_1e-16_ohm_m2": 21.1}, "structure": {"cell": {"a": 3.179, "b": 10.482, "c": 8.379}, "sites": [["Ta", "4c", 0, 0.0582, 0.25], ["Ta", "8f", 0, 0.3659, 0.0562], ["Ni", "4c", 0, 0.7462, 0.25], ["C", "4a", 0, 0, 0]], "relaxed_in": "r²SCAN", "starting_structure": "a calculated one from the Alexandria database"}, "ground_state": {"method": "r²SCAN", "program": "dft", "energy_above_hull_meV_per_atom": 58, "magnetic_order": "none"}, "notes_on_the_results": {"notes": ["The plasma frequency is 4.60 eV along a, 2.88 along b and 2.69 along c, with a root mean square of 3.49. On their own k-mesh, these sums have 0.71 states per eV and atom at the Fermi level.", "The resistivity times λ is 8.05 × 10⁻¹⁶ Ω m² along a, 19.9 along b and 21.1 along c, with a harmonic mean of 13.5."]}, "run_times": {"this_property": ["r²SCAN single point with band energies, 5 runs (10 atoms, 324 k-points): from 5 s (bands at 114 k-points) to 28 s (bands at 320 k-points) on 16 vCPUs, summing to 83 s.", "BoltzTraP2, band interpolation and Boltzmann transport, 3 runs (10 atoms): from 2 s (7 bands, 114 irreducible k-points) to 4 s (8 bands, 684 irreducible k-points) on 4 vCPUs (AMD EPYC), summing to 8 s.", "Together these used 23 vCPU-minutes."]}}